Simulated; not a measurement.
{"formula": "Zr2VTe6", "space_group": "C2/m", "property": "one free layer's structure and bands, and the energy to peel it off the crystal", "method": {"name": "r²SCAN+rVV10", "program": "dft", "known_error": "Layers with moments or a Hubbard U are all but untested against measurement, and in our tests of r²SCAN+rVV10 on others its exfoliation energies lay within the wide scatter of measurements for three crystals and 35% under the one measurement for a fourth, and of gapless layers only graphene has been compared, whose work function it put 0.3 eV too low."}, "notes": ["The layer's values leave out spin–orbit coupling.", "The free layer keeps the order of spins that it has within the crystal, and no other was tried.", "r²SCAN can give a metal moments that the real one lacks, so the layer's may be false, and so may the bands that it has with them.", "The shortest contact between the crystal's layers is Te–Te.", "The layer was relaxed with about 14 Å of vacuum between its images, keeping its symmetry, and wasn't tested for distortions or unstable vibrations. Its cell is converged to about 0.3% by its stress, with any steps made between relaxations in fixed cells.", "The space group and the ground state are the bulk crystal's, as are the sizes of the errors in the later notes, though their warnings about the method hold for the layer too.", "The remaining notes are on the crystal's structure and ground state.", "r²SCAN+rVV10 can give a metal moments that are too large, or that the real one lacks, and can choose the wrong order."], "caution": "Some of these results are doubtful; see the notes after them.", "values": {"exfoliation_energy_meV_per_Å2": 21.8, "exfoliation_energy_meV_per_atom": 96, "exfoliation_energy_from_a_better_stacking_meV_per_Å2": 22.1, "layer_band_gap_eV": 0.0, "layer_states_at_fermi_level_per_eV_per_atom": 0.21, "layer_work_function_eV": 5.3, "layer_magnetic_order": "antiferromagnetic", "layer_thickness_between_outermost_nuclei_Å": 3.62, "layer_strain_when_freed_percent": -0.6, "layer_spacing_in_the_crystal_Å": 6.67, "shortest_contact_between_layers_Å": 3.83}, "structure": {"free_layer": {"layer_group_in_its_standard_setting": "c2/m11", "cell": {"a": 3.92, "b": 19.92, "gamma": 90.0}, "columns": ["element", "x", "y", "height_Å", "moment_within_its_sphere_μB"], "atoms": [["Zr", 0.0, 0.1629, -0.018, -0.03], ["Zr", 0.5, 0.6629, -0.018, 0.03], ["Zr", 0.0, 0.8371, 0.018, -0.03], ["Zr", 0.5, 0.3371, 0.018, 0.03], ["V", 0.0, 0.5, 0.0, 1.83], ["V", 0.5, 0.0, 0.0, -1.83], ["Te", 0.0, 0.722, -1.809, -0.01], ["Te", 0.5, 0.222, -1.809, 0.01], ["Te", 0.0, 0.3932, -1.774, -0.05], ["Te", 0.5, 0.8932, -1.774, 0.05], ["Te", 0.0, 0.0489, -1.708, 0.09], ["Te", 0.5, 0.5489, -1.708, -0.09], ["Te", 0.0, 0.9511, 1.708, 0.09], ["Te", 0.5, 0.4511, 1.708, -0.09], ["Te", 0.0, 0.6068, 1.774, -0.05], ["Te", 0.5, 0.1068, 1.774, 0.05], ["Te", 0.0, 0.278, 1.809, -0.01], ["Te", 0.5, 0.778, 1.809, 0.01]], "relaxed_in": "r²SCAN+rVV10"}, "bulk_crystal": {"cell": {"a": 14.915, "b": 3.944, "c": 9.45, "beta": 108.39}, "sites": [["Zr", "4i", 0.3365, 0, 0.6741], ["V", "2a", 0, 0, 0], ["Te", "4i", 0.0189, 0, 0.3019], ["Te", "4i", 0.3105, 0, 0.3541], ["Te", "4i", 0.366, 0, 0.9848]], "relaxed_in": "r²SCAN+rVV10", "starting_structure": "a calculated one from the Alexandria database"}}, "ground_state": {"method": "r²SCAN+rVV10", "program": "dft", "energy_above_hull_meV_per_atom": 57, "magnetic_order": "antiferromagnetic", "kind_of_order_is_decided_in_this_method": false}, "notes_on_the_results": {"notes": ["By an estimate from runs of rigid layers, the crystal would gain 0.3 meV/Å² by sliding its layers to another stacking.", "The cell given is the layer's magnetic one, with 2 times the area of its chemical cell.", "The remaining notes are on the crystal's structure and ground state.", "The magnetic order is undecided, since the lowest states are too close to rank with confidence."]}, "run_times": {"this_property": ["r²SCAN+rVV10 single point, 10 runs (18 atoms, spin-polarised): from 28 s (42 k-points, cell with vacuum) to 3.6 min (420 k-points) on 16 vCPUs (AMD EPYC), summing to 22 min.", "r²SCAN+rVV10 relaxation in a fixed cell, 4 runs (18 atoms, 42 k-points, spin-polarised, cell with vacuum): from 39 s (5 steps) to 49 s (4 steps) on 16 vCPUs (AMD EPYC), summing to 3.0 min.", "r²SCAN+rVV10 single point with band energies (18 atoms, 42 k-points, bands at 73 k-points, spin-polarised, cell with vacuum): 2.0 min on 16 vCPUs (AMD EPYC).", "Together these used 7.3 vCPU-hours."]}}